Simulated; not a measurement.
{"formula": "Sr2GeSe4", "space_group": "Ama2", "property": "point defect", "of": {"defect": "interstitial H"}, "method": {"name": "DD-RSH-CAM supercell at one k-point, with the atoms held where r²SCAN+rVV10 left them after a search in PBEsol, and corrected for its size", "program": "VASP 6.6.1, with our DFT code for the band gap and the permittivities, and pydefect 0.10.1 for the correction", "known_error": "Hydrogen's levels were 0.13 eV from measured ones on average in eight semiconductors."}, "notes": ["Charges from +1 to −1 were calculated, in a supercell of 56 atoms whose images lie 12.7 Å apart. There, at one mean-value k-point, away from Γ, VASP relaxed eleven defect structures with PBEsol, and then, with r²SCAN+rVV10, the best at each charge that the defect held. A relaxation stops, often at its first step in the second functional, once it is predicted to gain under 4 meV more in the first or 8 meV in the second, and that gain is counted. One that runs out of steps may have up to 50 meV left. The size correction (after Kumagai and Oba) uses a static permittivity of 10.8 to 11.2 by axis.", "VASP then ran DD-RSH-CAM on four of the defect's structures and on the perfect cell, with the atoms held. Those are the states that were stable in r²SCAN or might become so, and the hybrid hasn't tested any other charge. The valence-band top is the perfect cell's highest level, moved by r²SCAN's step from its k-point to the true top, and the gap of 3.3 eV is DD-RSH-CAM's by our DFT code. DD-RSH-CAM's share of exact exchange falls from 100% at short range to 18% at long range, which is the inverse of the crystal's electronic permittivity, and is half way between at 0.4 Å.", "Only its likeliest places were calculated, so a lower one may have been missed. Only the nearest neighbours are listed, so longer bonds may be left out.", "The remaining notes are on the crystal's structure and ground state.", "The gap in r²SCAN+rVV10 is typically 20 to 30% too narrow, by our tests."], "structure": {"cell": {"a": 10.277, "b": 10.537, "c": 7.426}, "sites": [["Sr", "4a", 0, 0, 0], ["Sr", "4b", 0.25, 0.1921, 0.4456], ["Ge", "4b", 0.25, 0.2749, 0.9635], ["Se", "4b", 0.25, 0.0763, 0.8119], ["Se", "4b", 0.25, 0.4312, 0.7342], ["Se", "8c", 0.0605, 0.2828, 0.1435]], "relaxed_in": "r²SCAN+rVV10", "starting_structure": "a measured one from the Crystallography Open Database"}, "values": {"host_band_gap_eV": 3.29, "stable_charges": [1, -1], "transition_levels": [{"charges": "+1/-1", "above_valence_band_eV": 2.36, "below_conduction_band_eV": 0.93}]}, "ground_state": {"method": "r²SCAN+rVV10", "program": "our DFT code", "energy_above_hull_meV_per_atom": 0, "magnetic_order": "none"}, "notes_on_the_results": {"notes": ["As the Fermi level rises through the gap, the defect's charge goes from +1 to −1. (+1/−1) lies 2.36 eV above the valence-band top and 0.93 eV below the conduction-band bottom. It takes more than one electron at once (negative U), and there the charge 0 lies 0.41 eV higher.", "Counting from the valence-band top, the study from r²SCAN+rVV10's energies, in HSE06's gap of 2.7 eV, has (+1/−1) at 1.92 eV. That puts (+1/−1) 0.79 eV below HSE06's conduction-band bottom.", "At a charge of +1, it has 1 Se at 1.47 Å. At a charge of −1, it has 1 Ge at 1.60 Å and 1 Sr at 2.39 Å."]}, "run_times": {"this_property": ["Our DFT code, r²SCAN DFPT permittivity and Born charges with their ground state (14 atoms, 48 k-points, further k-points of its own for the field's response): 40 s on 16 vCPUs (AMD EPYC).", "Our DFT code, RPA@r²SCAN dielectric matrix at one q-point with its ground state (14 atoms, 3 k-points, 1,677 empty bands, 150 eV screening cutoff): 95 s on 16 vCPUs (AMD EPYC).", "Our DFT code, DD-RSH-CAM single point (14 atoms, 32 k-points): 2.6 min on 16 vCPUs (AMD EPYC).", "Our DFT code, DD-RSH-CAM's screened stand-in single point with band energies (14 atoms, 32 k-points, bands at 1 k-point): 2.8 min on 16 vCPUs (AMD EPYC).", "Our DFT code, r²SCAN single point, 2 runs (14 atoms): 21 s (32 k-points) and 46 s (96 k-points) on 4 vCPUs (Intel Xeon Platinum 8488C).", "Our DFT code, r²SCAN single point with band energies (14 atoms, 32 k-points, bands at 54 k-points): 19 s on 16 vCPUs (AMD EPYC).", "Our DFT code, r²SCAN single point with band energies, 2 runs (14 atoms): 19 s (32 k-points, bands at 8 k-points) and 31 s (63 k-points, bands at 4 k-points) on 4 vCPUs (AMD EPYC).", "Our DFT code, HSE06 single point with band energies (14 atoms, 32 k-points, bands at 1 k-point): 2.8 min on 16 vCPUs (AMD EPYC).", "Our DFT code, r²SCAN DFPT Γ-point phonons, permittivity and Born charges with their ground state (14 atoms, 48 k-points, further k-points of its own for the field's response): 1.7 min on 16 vCPUs (AMD EPYC).", "pydefect, finite-size charge corrections, 17 runs: 1 to 3 s each on 4 vCPUs, summing to 38 s.", "Its runs, timed or not, include those on the perfect crystal, and the semilocal search for the defect's structures."]}}